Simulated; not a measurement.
{"formula": "Zn2TaMoO6", "space_group": "P2_1/m", "property": "band gap", "method": {"name": "HSE06, without phonons or spin–orbit coupling", "program": "dft", "known_error": "In our one test on a magnet of a 4d or 5d metal HSE06's gap was about 2 eV wider than the measured one, and in 44 magnetic insulators of 3d metals it missed by 0.7 eV on average."}, "notes": ["Whether the gap is direct is judged in the zone of the magnetic cell, which is twice as large as the crystal's primitive cell and folds its bands.", "Excitations within a partly filled d shell can absorb light far below this gap.", "Spin–orbit coupling, which is left out, may change this gap.", "An atomic sphere holds only a third to three quarters of a 4d or 5d ion's spin.", "The remaining notes are on the crystal's structure and ground state.", "The gap in r²SCAN+U may be too narrow, but a U on Mo or W can also open a gap in a crystal that is really a metal.", "r²SCAN+U can choose the wrong magnetic order, or give one to a crystal that really has none."], "caution": "Some of these results are doubtful; see the notes after them.", "structure": {"cell": {"a": 5.316, "b": 7.727, "c": 5.324, "beta": 91.67}, "sites": [["Zn", "2e", 0.0327, 0.25, 0.5042], ["Zn", "2e", 0.5189, 0.25, 0.9796], ["Ta", "2a", 0, 0, 0], ["Mo", "2d", 0.5, 0, 0.5], ["O", "2e", 0.3969, 0.25, 0.623], ["O", "2e", 0.9207, 0.25, 0.8768], ["O", "4f", 0.1619, 0.5666, 0.6851], ["O", "4f", 0.3217, 0.0686, 0.1531]], "relaxed_in": "r²SCAN+U (U = 2.7 eV on Mo)", "starting_structure": "a calculated one from the Alexandria database"}, "values": {"band_gap_eV": 2.56, "gap_type": "direct", "least_direct_gap_eV": 2.56, "band_gap_with_spin_orbit_eV": null, "sizes_of_the_largest_moments_within_atomic_spheres_μB": {"Mo": 1.7}}, "ground_state": {"method": "r²SCAN+U", "program": "dft", "energy_above_hull_meV_per_atom": 84, "band_gap_eV": 2.49, "band_gap_with_spin_orbit_eV": 2.45, "magnetic_order": "antiferromagnetic"}, "notes_on_the_results": {"notes": ["HSE06 can hold up moments and open a false gap in a compound of a 4d or 5d metal that is really a metal, as many ruthenates and molybdates are.", "HSE06 with spin–orbit coupling isn't set up here for magnets. The change that the coupling makes in r²SCAN+U would leave a gap of 2.52 eV, but what it does to this partly filled shell there needn't hold in HSE06."]}, "run_times": {"this_property": ["HSE06 single point with band energies (40 atoms, 16 k-points, bands at 6 k-points, spin-polarised): 2.5 min on 16 vCPUs (AMD EPYC).", "PBEsol+U single point (40 atoms, 6 k-points, spin-polarised): 15 s on 4 vCPUs (AMD EPYC).", "HSE06 single point (40 atoms, 16 k-points, spin-polarised): 1.7 min on 16 vCPUs (AMD EPYC).", "Together these used 68 vCPU-minutes."]}}